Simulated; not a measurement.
{"formula": "Cr13Mn3", "space_group": "Amm2", "property": "Bader charges", "method": {"name": "r²SCAN, with Bader's analysis of the density", "program": "our DFT code", "known_error": "In our tests on over 100 crystals, our DFT code's and VASP's mean charges of an element differed by 0.01 e in the median, and by about 0.3 e at most, in perchlorates, where our DFT code's match a calculation with all the electrons."}, "notes": ["A Bader charge is not an oxidation state: in a salt it's usually smaller, and in an alloy it also counts how the atoms share the space.", "Our own script averages the atoms' charges, and gives any maximum of the density on a bond between two like atoms of a non-metal or metalloid to those atoms.", "Electrons between the atoms, as in an electride, count as an atom's unless the density has a maximum there.", "The remaining notes are on the crystal's structure and ground state.", "r²SCAN puts the magnetic metals Cr, Fe and Co too low in energy beside many of their compounds, so one that has been made can seem unstable, most of all where that element is among its competing phases.", "r²SCAN can give a metal moments that are too large, or that the real one lacks, and can choose the wrong order.", "r²SCAN's large moments on Cr made several metals' volumes over 5% too large in our tests."], "values": {"mean_charges_e": {"Cr": 0.02, "Mn": -0.1}, "mean_basin_volumes_Å3": {"Cr": 13.3, "Mn": 13.6}}, "structure": {"cell": {"a": 5.97, "b": 8.459, "c": 8.464}, "sites": [["Cr", "2a", 0, 0, 0], ["Cr", "2a", 0, 0, 0.4977], ["Cr", "2b", 0.5, 0, 0.0002], ["Cr", "4c", 0.2493, 0, 0.248], ["Cr", "4d", 0, 0.2486, 0.2487], ["Cr", "4e", 0.5, 0.251, 0.7487], ["Cr", "8f", 0.2494, 0.2494, -0.0013], ["Mn", "2b", 0.5, 0, 0.4964], ["Mn", "4c", 0.2493, 0, 0.7495]], "relaxed_in": "r²SCAN", "starting_structure": "a calculated one from the Alexandria database"}, "ground_state": {"method": "r²SCAN", "program": "our DFT code", "energy_above_hull_meV_per_atom": 24, "magnetic_order": "ferrimagnetic"}, "run_times": {"this_property": ["Our DFT code, r²SCAN single point with Bader charges (16 atoms, 420 k-points, spin-polarised): 2.1 min on 16 vCPUs (AMD EPYC)."]}}